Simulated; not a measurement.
{"formula": "CaLa2Te4", "space_group": "I-42d", "property": "band gap under pressure", "method": {"name": "r²SCAN+rVV10, from cells of slightly less and more volume with the shape and atoms relaxed, at 0 K", "program": "dft", "known_error": "In our tests of r²SCAN on nine mostly stiff crystals without moments, the gap's dE/d ln V was on average 1.0 eV from the measured one and its dE/dP 7 meV per GPa, though a soft crystal's error per GPa can be many times that."}, "notes": ["The slopes leave out spin–orbit coupling, which can change them.", "The remaining notes are on the crystal's structure and ground state.", "The gap in r²SCAN+rVV10 is typically 20 to 30% too narrow, by our tests.", "With spin–orbit coupling a gap in r²SCAN+rVV10 is usually too narrow, so it needn't be nearer the real one than the gap without."], "structure": {"cell": {"a": 9.598, "c": 9.735}, "sites": [["Ca", "4a", 0, 0, 0], ["La", "8d", 0.3739, 0.25, 0.125], ["Te", "16e", 0.0738, 0.1798, 0.3021]], "relaxed_in": "r²SCAN+rVV10", "starting_structure": "a calculated one from the Materials Project"}, "values": {"gap_slope_with_pressure_meV_per_GPa": -38.7, "gap_slope_with_log_volume_eV": 1.88, "least_direct_gap_slope_with_log_volume_eV": 1.46, "hydrostatic_bulk_modulus_GPa": 48.5}, "ground_state": {"method": "r²SCAN+rVV10", "program": "dft", "energy_above_hull_meV_per_atom": 19, "band_gap_eV": 1.54, "band_gap_with_spin_orbit_eV": 1.28, "magnetic_order": "none"}, "notes_on_the_results": {"notes": ["With 2% less and more volume (steps of 0.02 in ln V), and the shape and atoms relaxed, the pressure changes by +1.02 and −0.92 GPa, which is a bulk modulus of 48.5 GPa. Each 1% of volume changes a by 0.32% and c by 0.35%.", "The r²SCAN+rVV10 gap changes by −40 meV when squeezed and by +35 meV when stretched, so dE/d ln V is 1.88 eV and dE/dP is −38.7 meV per GPa.", "The least direct gap changes by −30 meV when squeezed and by +28 meV when stretched, so its dE/d ln V is 1.46 eV and its dE/dP is −30.1 meV per GPa."]}, "run_times": {"this_property": ["r²SCAN+rVV10 relaxation in a fixed cell, 5 runs (14 atoms, 5×5×5 k-mesh): from 16 s (1 step) to 28 s (4 steps) on 16 vCPUs (AMD EPYC), summing to 1.8 min.", "r²SCAN+rVV10 single point with band energies, 3 runs (14 atoms, 3×3×3 k-mesh, bands at 29 k-points): 12 to 15 s each on 16 vCPUs (AMD EPYC), summing to 42 s.", "Together these used 40 vCPU-minutes."]}}